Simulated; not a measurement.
{"material": "Ia-3 AgSbF₆(110) on Fm-3m MgSe(100)", "family": "junctions of semiconductors and insulators", "design": {"substrate": "MgSe", "film": "AgSbF6", "fit": 1}, "method": "One abrupt interface between two stoichiometric slabs in vacuum, at 0 K, with the film strained to the substrate. Indices are on the axes of each space group's standard setting. Each crystal was relaxed beforehand in r²SCAN+rVV10 in VASP. The learned potential PET-MAD ranked its faces and endings, and with D3 chose the arrangement, and but for magnetic metals and some other magnets set the film's thinning and inner displacements and each slab's far face, which DFT holds as they are. r²SCAN+rVV10 in our DFT code (PAW, 480 eV, dipole correction) relaxed up to 6 Å on each side of the interface, and the same atoms of each slab alone, for up to three pairs of endings. The values are those of the pair with the highest work of separation less the cost of its two cuts, which is the potential's less what the bare slabs gain in DFT. Band edges are those of the unstrained bulk crystals in HSE06, plus any spin–orbit shift from r²SCAN in VASP, lined up by the atoms' potentials in each slab's middle, and followed to the interface along any field there.", "check_against_measurements": {"summary": "The valence offsets were compared with published measurements on 103 pairs, whatever face was measured, and the conduction offsets on 40, many of them derived from measured gaps. They were 0.91 and 0.93 eV off (root mean square). Half of the valence offsets were within 0.38 eV, but 19 missed by over 1 eV, and the worst by 3.9 eV. Sorted afterwards, those with a face that is said to be made neutral by a partly filled plane, or with a warning of a field, did no better than predicting no change, and those with a gap of over 6 eV were about 1.2 eV off. The work and the dipole are unchecked. About a fifth of the library was added after this comparison: most of its magnets, ordered alloys and semimetals, every crystal of over 24 atoms, and those with Pr, Nd or a noble gas.", "properties": {"valence offset": {"bar": "missed, with a mean error in a change of 0.92 eV, against a bar of 0.35 and 1.76 for predicting no change", "least_change_taken_as_resolved": "0.95 eV"}, "conduction offset": {"bar": "missed, with a mean error in a change of 0.70 eV, against a bar of 0.35 and 1.42 for predicting no change", "least_change_taken_as_resolved": "0.95 eV"}}}, "known_limit": "Our DFT code often warns that a k-mesh, which is shifted off Γ, lacks the crystal's symmetry. For 107 bulk crystals with that warning, the HSE06 gaps were within 0.1 eV of VASP's. Its effect on the slabs is untested.", "warnings": ["Only those faces of AgSbF₆ that have small cells were tried, so it may have one of lower energy.", "Nothing tests how far the two crystals would react in time, or whether this interface could be grown. Other faces, endings or oxygen contents can give very different values."], "caution": "Some of these results are doubtful; see the notes after them.", "substrate": {"formula": "MgSe", "space_group": "Fm-3m", "lattice_lengths_A": [5.451, 5.451, 5.451], "face": "(100)", "cells_in_the_ending": 1, "outer_planes_before_relaxing": "MgSe, MgSe at 2.7 Å", "on_the_relaxed_bare_face": "each element's outermost atom lies at a depth of 0.0 Å for Se and 0.2 Å for Mg", "hse06_gap_eV": 2.54, "r2scan_rvv10_gap_without_spin_orbit_coupling_eV": 2.47, "spin_orbit_coupling_included": true, "bare_ionisation_energy_eV": 5.5, "bare_electron_affinity_eV": 2.96}, "film": {"formula": "AgSbF6", "space_group": "Ia-3", "lattice_lengths_A": [9.587, 9.587, 9.587], "face": "(110)", "cells_in_the_ending": 1, "outer_planes_before_relaxing": "F, F₂ at 0.5 Å, F₂ at 1.3 Å, Ag₂Sb₂F at 1.7 Å (the cut goes through a plane of F₃, and leaves it partly filled, with F)", "on_the_relaxed_bare_face": "each element's outermost atom lies at a depth of 0.0 Å for F, 1.8 Å for Sb and 2.0 Å for Ag", "note": "The lattice lengths are the unstrained crystal's, and the bare levels the strained film's.", "hse06_gap_eV": 3.34, "r2scan_rvv10_gap_without_spin_orbit_coupling_eV": 2.0, "spin_orbit_coupling_included": true, "bare_ionisation_energy_eV": 9.12, "bare_electron_affinity_eV": 5.79}, "fit": "2 cells of AgSbF₆(110) on 9 of MgSe(100), with [1-1-1] along [01-3], in 133.7 Å² and 318 atoms; the film is strained by +4.5% and −1.5% in the plane and −1.1% along its normal", "values": {"valence_offset_eV": -2.2, "conduction_offset_eV": -1.4, "work_of_separation_J_per_m2": 0.59, "shortest_distance_across_A": 1.85, "interface_dipole_eV": 1.42, "alignment": "staggered (type II), with the lower conduction edge in AgSbF₆ and the higher valence edge in MgSe"}, "standard_errors": {}, "definitions": {"valence_offset_eV": "The film's valence edge less the substrate's.", "conduction_offset_eV": "The film's conduction edge less the substrate's.", "work_of_separation_J_per_m2": "The energy to part the interface into two relaxed slabs, with the film still strained.", "shortest_distance_across_A": "The shortest distance between an atom of the substrate and one of the film.", "interface_dipole_eV": "How far joining raises the film's levels against the substrate's, from where a common vacuum level puts them."}, "search": ["the learned potential PET-MAD, with D3's dispersion, relaxed 32 placings, and has a work of separation of 0.67 J/m² for this one", "MgSe ends, before relaxing and in one cell of its face, in MgSe, MgSe at 2.7 Å", "AgSbF₆ ends, before relaxing and in one cell of its face, in F, F₂ at 0.5 Å, F₂ at 1.3 Å, Ag₂Sb₂F at 1.7 Å (the cut goes through a plane of F₃, and leaves it partly filled, with F)"], "other_endings": [], "bonding": "shortest distance across 1.85 Å (F–Mg, the film's atom first); contacts within 1.17 times their covalent radii and 0.7 Å of both atoms' shortest: F–Mg 5.2 per nm² at 1.85–2.11 Å, Sb–Se 0.7 per nm² at 2.54 Å, Ag–Se 1.5 per nm² at 2.59–2.62 Å", "structure": {"cell_A": [[3.854, 7.709, 0.0], [-15.418, 3.854, 0.0], [0.0, 0.0, 51.84]], "symbols": "Mg Se Mg Se Mg Se Mg Se Mg Se Mg Se Mg Se Mg Se Mg Se Mg Se Mg Se Mg Se Mg Se Mg Se Mg Se Mg Se Mg Se Mg Se Mg Se Mg Se Mg Se Mg Se Mg Se Mg Se Mg Se Mg Se Mg Se Mg Se Mg Se Mg Se Mg Se Mg Se Mg Se Mg Se Mg Se Mg Se Mg Se Mg Se Mg Se Mg Se Mg Se Mg Se Mg Se Mg Se Mg Se Mg Se Mg Se Mg Se Mg Se Mg Se Mg Se Mg Se Mg Se Mg Se Mg Se Mg Se Mg Se Mg Se Mg Se Mg Se Mg Se Mg Se Mg Se F F F F F F Ag Ag Sb Sb F F F F F F F F F F F F Ag Ag Sb Sb F F F F F F F F F F F F Ag Ag Sb Sb F F F F F F F F F F F F Ag Ag Sb Sb F F F F F F F F F F F F Ag Ag Sb Sb F F F F F F F F F F F F Ag Ag Sb Sb F F F F F F F F F F F F Ag Ag Sb Sb F F F F F F F F F F F F Ag Ag Sb Sb F F F F F F F F F F F F Ag Ag Sb Sb F F F F F F F F F F F F Ag Ag Sb Sb F F F F F F F F F F F F Ag Ag Sb Sb F F F F F F F F F F F F Ag Ag Sb Sb F F F F F F", "substrate_atoms": 126, "positions_from_the_learned_potential_A": [[-11.56, 7.71, 6.81], [-9.63, 5.77, 6.59], [-9.64, 5.78, 9.33], [-11.56, 7.71, 9.44], [-11.56, 7.71, 12.12], [-9.64, 5.78, 12.12], [-9.64, 5.78, 14.85], [-11.56, 7.71, 14.85], [-11.56, 7.71, 17.57], [-9.64, 5.78, 17.57], [-9.62, 5.78, 20.33], [-11.52, 7.66, 20.28], [-11.6, 3.84, 22.9], [-9.66, 5.76, 23.36], [-11.56, 11.56, 6.81], [-9.63, 9.63, 6.59], [-9.64, 9.64, 9.33], [3.85, 7.71, 9.44], [-11.56, 11.56, 12.12], [-9.64, 9.64, 12.12], [-9.64, 9.64, 14.85], [-11.56, 11.56, 14.85], [-11.56, 11.56, 17.57], [-9.64, 9.64, 17.57], [-9.63, 9.62, 20.36], [-11.55, 11.53, 20.17], [-11.61, 7.71, 22.99], [-9.67, 9.7, 23.0], [-7.7, 7.71, 6.81], [-5.78, 5.77, 6.59], [-5.78, 5.78, 9.33], [-7.71, 7.71, 9.44], [-7.71, 7.71, 12.12], [-5.78, 5.78, 12.12], [-5.78, 5.78, 14.85], [-7.71, 7.71, 14.85], [-7.71, 7.71, 17.57], [-5.78, 5.78, 17.57], [-5.77, 5.8, 20.4], [-7.72, 7.64, 20.35], [-7.84, 3.89, 23.1], [-5.8, 5.79, 23.29], [-11.56, 3.85, 6.81], [-5.78, 9.63, 6.59], [-5.78, 9.64, 9.33], [-11.56, 3.85, 9.44], [-11.56, 3.85, 12.12], [-5.78, 9.64, 12.12], [-5.78, 9.64, 14.85], [-11.56, 3.85, 14.85], [-11.56, 3.85, 17.57], [-5.78, 9.64, 17.57], [-5.79, 9.62, 20.32], [-11.53, 3.87, 20.25], [-7.74, 7.83, 23.22], [-5.8, 9.65, 22.89], [-3.85, 7.71, 6.81], [-1.92, 5.77, 6.59], [-1.93, 5.78, 9.33], [-3.86, 7.71, 9.44], [-3.85, 7.71, 12.12], [-1.93, 5.78, 12.12], [-1.93, 5.78, 14.85], [-3.85, 7.71, 14.85], [-3.85, 7.71, 17.57], [-1.93, 5.78, 17.57], [-1.91, 5.8, 20.4], [-3.84, 7.73, 20.33], [-3.55, 3.86, 23.14], [-1.93, 5.89, 23.03], [-7.7, 3.85, 6.81], [-5.78, 1.92, 6.59], [-5.78, 1.93, 9.33], [-7.71, 3.85, 9.44], [-7.71, 3.85, 12.12], [-5.78, 1.93, 12.12], [-5.78, 1.93, 14.85], [-7.71, 3.85, 14.85], [-7.71, 3.85, 17.57], [-5.78, 1.93, 17.57], [-5.79, 1.93, 20.17], [-7.66, 3.86, 20.36], [-3.95, 7.68, 23.13], [-5.69, 2.07, 23.36], [0.01, 3.85, 6.81], [-13.48, 5.77, 6.59], [-13.49, 5.78, 9.33], [-0.0, 3.85, 9.44], [0.0, 3.85, 12.12], [-13.49, 5.78, 12.12], [-13.49, 5.78, 14.85], [0.0, 3.85, 14.85], [0.0, 3.85, 17.57], [-13.49, 5.78, 17.57], [-13.51, 5.8, 20.36], [-0.0, 3.89, 20.24], [-11.55, 11.55, 22.8], [-13.51, 5.73, 23.01], [0.01, 7.71, 6.81], [1.93, 5.77, 6.59], [1.93, 5.78, 9.33], [-0.0, 7.71, 9.44], [0.0, 7.71, 12.12], [1.93, 5.78, 12.12], [1.93, 5.78, 14.85], [0.0, 7.71, 14.85], [0.0, 7.71, 17.57], [1.93, 5.78, 17.57], [1.92, 5.77, 20.31], [-0.06, 7.77, 20.3], [0.01, 3.85, 23.08], [1.97, 5.75, 22.91], [-3.85, 3.85, 6.81], [-1.92, 1.92, 6.59], [-1.93, 1.93, 9.33], [-3.86, 3.85, 9.44], [-3.85, 3.85, 12.12], [-1.93, 1.93, 12.12], [-1.93, 1.93, 14.85], [-3.85, 3.85, 14.85], [-3.85, 3.85, 17.57], [-1.93, 1.93, 17.57], [-1.91, 1.94, 20.25], [-3.93, 3.86, 20.38], [0.2, 7.64, 23.1], [-1.81, 1.89, 22.79], [2.44, 7.46, 45.25], [-1.63, 6.03, 44.83], [-4.26, 6.75, 44.42], [1.19, 5.57, 43.77], [0.39, 8.2, 43.63], [-2.39, 8.3, 43.5], [-4.72, 2.43, 42.9], [0.63, 3.08, 43.2], [-2.71, 6.4, 43.36], [2.03, 7.25, 43.44], [-3.14, 4.56, 43.14], [-11.73, 10.19, 43.13], [-0.96, 1.19, 43.01], [-1.24, 6.24, 42.15], [-3.83, 6.83, 41.84], [-13.25, 8.02, 41.65], [1.65, 7.05, 41.57], [-2.96, 2.25, 41.3], [-0.6, 3.57, 41.12], [-1.61, 8.59, 40.55], [-5.59, 3.52, 40.28], [-2.81, 4.7, 40.17], [-0.14, 6.74, 40.0], [-4.78, 5.95, 39.78], [-1.95, 3.03, 39.89], [-6.78, 2.09, 39.88], [-1.06, 1.37, 39.63], [-13.76, 6.43, 39.52], [1.53, 5.22, 39.24], [-3.33, 2.48, 38.7], [-0.95, 3.83, 38.47], [-1.9, 6.75, 38.34], [-6.11, 1.92, 38.12], [-11.85, 10.83, 37.97], [0.89, 7.51, 37.73], [-3.28, 4.81, 37.11], [-4.08, 7.33, 36.89], [-1.15, 1.53, 36.77], [0.45, 3.53, 36.54], [-4.38, 2.57, 36.54], [2.38, 7.38, 36.54], [-2.44, 6.42, 36.54], [2.06, 5.52, 36.32], [-0.81, 5.51, 36.19], [-1.6, 8.03, 35.95], [-11.55, 11.12, 35.35], [1.19, 7.79, 35.11], [-2.64, 3.22, 34.96], [-2.98, 6.09, 34.74], [-13.56, 7.09, 34.6], [-5.4, 2.66, 34.37], [-0.64, 1.84, 33.84], [-0.77, 4.48, 33.54], [1.99, 5.69, 33.43], [-4.85, 5.94, 33.19], [-0.04, 6.9, 33.2], [-6.78, 2.09, 33.18], [-1.96, 3.05, 33.19], [-2.06, 8.13, 32.93], [-3.17, 1.62, 32.84], [-3.29, 4.26, 32.54], [1.48, 3.45, 31.99], [-5.77, 2.87, 31.77], [2.92, 7.71, 31.63], [-1.29, 2.89, 31.41], [-1.25, 6.01, 31.27], [-3.93, 6.54, 31.03], [1.48, 5.77, 30.46], [0.75, 8.31, 30.12], [-2.17, 8.32, 30.04], [-4.12, 2.68, 30.07], [0.56, 3.32, 29.9], [-2.43, 6.44, 29.84], [2.36, 7.32, 29.86], [-2.69, 4.58, 29.55], [-11.41, 10.27, 29.53], [-0.65, 1.21, 29.2], [-0.9, 6.33, 28.71], [-3.6, 6.85, 28.39], [-13.12, 8.05, 28.43], [1.9, 7.01, 28.04], [-2.99, 2.55, 27.67], [-0.39, 3.52, 27.68], [-1.7, 8.5, 26.79], [-5.49, 3.46, 26.53], [-2.3, 5.05, 26.65], [-0.12, 6.65, 26.58], [-14.72, 3.99, 27.1], [-1.77, 3.25, 26.42], [-6.54, 2.04, 25.76], [-1.14, 1.49, 26.05], [-13.5, 6.4, 26.22], [1.68, 5.17, 25.96], [-3.19, 3.29, 25.09], [-0.51, 3.83, 25.06], [0.17, 8.01, 24.89], [-7.19, 5.53, 45.25], [-11.27, 4.1, 44.83], [-13.89, 4.82, 44.42], [-8.45, 3.64, 43.77], [-9.25, 6.28, 43.63], [-12.03, 6.37, 43.5], [-10.5, 8.21, 42.9], [-5.15, 8.86, 43.2], [-12.35, 4.47, 43.36], [-7.61, 5.32, 43.44], [-8.92, 10.34, 43.14], [-5.95, 4.41, 43.13], [-6.74, 6.98, 43.01], [-10.88, 4.31, 42.15], [-13.47, 4.9, 41.84], [-7.47, 2.24, 41.65], [-7.99, 5.12, 41.57], [-8.74, 8.04, 41.3], [-6.38, 9.35, 41.12], [-11.24, 6.67, 40.55], [-11.37, 9.3, 40.28], [-8.6, 10.48, 40.17], [-9.78, 4.81, 40.0], [-14.41, 4.02, 39.78], [-7.73, 8.81, 39.89], [-12.56, 7.87, 39.88], [-6.84, 7.15, 39.63], [-4.12, 8.36, 39.52], [-8.1, 3.29, 39.24], [-9.12, 8.26, 38.7], [-6.74, 9.61, 38.47], [-11.53, 4.82, 38.34], [-11.89, 7.7, 38.12], [-6.07, 5.04, 37.97], [-8.74, 5.58, 37.73], [-9.06, 10.59, 37.11], [-13.71, 5.4, 36.89], [-6.93, 7.32, 36.77], [-5.33, 9.31, 36.54], [-10.16, 8.35, 36.54], [-7.25, 5.46, 36.54], [-12.08, 4.49, 36.54], [-7.57, 3.6, 36.32], [-10.44, 3.58, 36.19], [-11.24, 6.11, 35.95], [-5.77, 5.34, 35.35], [-8.44, 5.86, 35.11], [-8.42, 9.0, 34.96], [-12.62, 4.16, 34.74], [-3.92, 9.02, 34.6], [-11.18, 8.44, 34.37], [-6.42, 7.63, 33.84], [-6.55, 10.27, 33.54], [-7.65, 3.76, 33.43], [-14.48, 4.02, 33.19], [-9.68, 4.98, 33.2], [-12.56, 7.87, 33.18], [-7.74, 8.83, 33.19], [-11.69, 6.2, 32.93], [-8.95, 7.4, 32.84], [-9.07, 10.04, 32.54], [-4.3, 9.23, 31.99], [-11.55, 8.65, 31.77], [-6.71, 5.79, 31.63], [-7.07, 8.67, 31.41], [-10.88, 4.08, 31.27], [-13.56, 4.62, 31.03], [-7.98, 3.77, 30.23], [-8.87, 6.29, 30.12], [-11.7, 6.43, 30.18], [-9.77, 8.45, 30.18], [-4.73, 8.99, 29.71], [-12.04, 4.59, 29.87], [-7.19, 5.44, 29.8], [-8.69, 10.5, 29.49], [-5.55, 4.54, 29.44], [-6.36, 7.06, 29.3], [-10.67, 4.51, 28.58], [-13.27, 5.17, 28.5], [-7.73, 2.12, 27.22], [-7.69, 5.21, 27.95], [-8.55, 8.0, 27.76], [-6.53, 9.7, 28.42], [-11.01, 6.75, 27.28], [-11.28, 9.38, 26.9], [-8.73, 10.41, 26.67], [-9.48, 5.32, 26.02], [-5.22, 5.74, 25.83], [-7.35, 9.11, 26.83], [-12.42, 7.87, 26.69], [-5.97, 7.8, 26.72], [-3.79, 8.2, 25.09], [-7.71, 3.54, 25.08], [-7.95, 8.21, 25.19], [-10.17, 2.66, 25.86], [-11.58, 7.73, 24.94]], "relaxed_positions_A": [[-11.56, 7.71, 6.81], [-9.63, 5.77, 6.59], [-9.64, 5.78, 9.33], [-11.56, 7.71, 9.44], [-11.56, 7.71, 12.12], [-9.64, 5.78, 12.12], [-9.64, 5.78, 14.85], [-11.56, 7.71, 14.85], [-11.56, 7.71, 17.57], [-9.64, 5.78, 17.57], [-9.62, 5.77, 20.27], [-11.52, 7.66, 20.31], [-11.59, 3.85, 22.9], [-9.66, 5.76, 23.4], [-11.56, 11.56, 6.81], [-9.63, 9.63, 6.59], [-9.64, 9.64, 9.33], [3.85, 7.71, 9.44], [-11.56, 11.56, 12.12], [-9.64, 9.64, 12.12], [-9.64, 9.64, 14.85], [-11.56, 11.56, 14.85], [-11.56, 11.56, 17.57], [-9.64, 9.64, 17.57], [-9.63, 9.63, 20.37], [-11.54, 11.54, 20.18], [-11.59, 7.72, 22.99], [-9.66, 9.71, 23.04], [-7.7, 7.71, 6.81], [-5.78, 5.77, 6.59], [-5.78, 5.78, 9.33], [-7.71, 7.71, 9.44], [-7.71, 7.71, 12.12], [-5.78, 5.78, 12.12], [-5.78, 5.78, 14.85], [-7.71, 7.71, 14.85], [-7.71, 7.71, 17.57], [-5.78, 5.78, 17.57], [-5.76, 5.8, 20.35], [-7.72, 7.64, 20.38], [-7.82, 3.9, 23.13], [-5.79, 5.8, 23.32], [-11.56, 3.85, 6.81], [-5.78, 9.63, 6.59], [-5.78, 9.64, 9.33], [-11.56, 3.85, 9.44], [-11.56, 3.85, 12.12], [-5.78, 9.64, 12.12], [-5.78, 9.64, 14.85], [-11.56, 3.85, 14.85], [-11.56, 3.85, 17.57], [-5.78, 9.64, 17.57], [-5.79, 9.62, 20.34], [-11.53, 3.88, 20.26], [-7.75, 7.82, 23.19], [-5.8, 9.65, 22.94], [-3.85, 7.71, 6.81], [-1.92, 5.77, 6.59], [-1.93, 5.78, 9.33], [-3.86, 7.71, 9.44], [-3.85, 7.71, 12.12], [-1.93, 5.78, 12.12], [-1.93, 5.78, 14.85], [-3.85, 7.71, 14.85], [-3.85, 7.71, 17.57], [-1.93, 5.78, 17.57], [-1.9, 5.81, 20.43], [-3.83, 7.73, 20.36], [-3.59, 3.88, 23.1], [-1.93, 5.9, 23.13], [-7.7, 3.85, 6.81], [-5.78, 1.92, 6.59], [-5.78, 1.93, 9.33], [-7.71, 3.85, 9.44], [-7.71, 3.85, 12.12], [-5.78, 1.93, 12.12], [-5.78, 1.93, 14.85], [-7.71, 3.85, 14.85], [-7.71, 3.85, 17.57], [-5.78, 1.93, 17.57], [-5.79, 1.93, 20.15], [-7.66, 3.87, 20.4], [-3.94, 7.71, 23.14], [-5.68, 2.07, 23.4], [0.01, 3.85, 6.81], [-13.48, 5.77, 6.59], [-13.49, 5.78, 9.33], [-0.0, 3.85, 9.44], [0.0, 3.85, 12.12], [-13.49, 5.78, 12.12], [-13.49, 5.78, 14.85], [0.0, 3.85, 14.85], [0.0, 3.85, 17.57], [-13.49, 5.78, 17.57], [-13.51, 5.8, 20.37], [0.0, 3.9, 20.27], [-11.55, 11.57, 22.79], [-13.5, 5.74, 23.06], [0.01, 7.71, 6.81], [1.93, 5.77, 6.59], [1.93, 5.78, 9.33], [-0.0, 7.71, 9.44], [0.0, 7.71, 12.12], [1.93, 5.78, 12.12], [1.93, 5.78, 14.85], [0.0, 7.71, 14.85], [0.0, 7.71, 17.57], [1.93, 5.78, 17.57], [1.92, 5.78, 20.33], [-0.05, 7.78, 20.34], [0.02, 3.86, 23.05], [1.97, 5.76, 22.96], [-3.85, 3.85, 6.81], [-1.92, 1.92, 6.59], [-1.93, 1.93, 9.33], [-3.86, 3.85, 9.44], [-3.85, 3.85, 12.12], [-1.93, 1.93, 12.12], [-1.93, 1.93, 14.85], [-3.85, 3.85, 14.85], [-3.85, 3.85, 17.57], [-1.93, 1.93, 17.57], [-1.9, 1.94, 20.26], [-3.92, 3.86, 20.39], [0.22, 7.68, 23.13], [-1.8, 1.91, 22.82], [2.43, 7.44, 45.21], [-1.64, 6.01, 44.8], [-4.27, 6.73, 44.38], [1.18, 5.55, 43.74], [0.38, 8.19, 43.6], [-2.4, 8.28, 43.47], [-4.73, 2.41, 42.87], [0.62, 3.06, 43.17], [-2.72, 6.39, 43.32], [2.02, 7.23, 43.4], [-3.15, 4.54, 43.11], [-11.74, 10.17, 43.09], [-0.97, 1.18, 42.98], [-1.25, 6.22, 42.12], [-3.84, 6.81, 41.81], [-13.26, 8.01, 41.61], [1.64, 7.03, 41.54], [-2.97, 2.24, 41.26], [-0.61, 3.55, 41.08], [-1.62, 8.58, 40.52], [-5.6, 3.5, 40.24], [-2.82, 4.69, 40.13], [-0.15, 6.72, 39.97], [-4.79, 5.93, 39.74], [-1.96, 3.01, 39.85], [-6.79, 2.07, 39.85], [-1.07, 1.35, 39.6], [-13.77, 6.42, 39.48], [1.52, 5.2, 39.21], [-3.34, 2.47, 38.66], [-0.96, 3.81, 38.44], [-1.91, 6.73, 38.3], [-6.12, 1.91, 38.08], [-11.86, 10.81, 37.94], [0.88, 7.49, 37.7], [-3.29, 4.79, 37.08], [-4.09, 7.31, 36.85], [-1.16, 1.52, 36.73], [0.44, 3.51, 36.5], [-4.39, 2.55, 36.5], [2.37, 7.37, 36.51], [-2.45, 6.4, 36.5], [2.05, 5.51, 36.28], [-0.81, 5.49, 36.15], [-1.61, 8.02, 35.92], [-11.56, 11.1, 35.32], [1.18, 7.77, 35.07], [-2.65, 3.2, 34.92], [-2.99, 6.07, 34.7], [-13.57, 7.07, 34.56], [-5.41, 2.64, 34.33], [-0.65, 1.83, 33.8], [-0.78, 4.47, 33.5], [1.98, 5.67, 33.4], [-4.86, 5.93, 33.15], [-0.05, 6.89, 33.16], [-6.79, 2.07, 33.15], [-1.97, 3.03, 33.15], [-2.07, 8.11, 32.89], [-3.18, 1.6, 32.8], [-3.3, 4.24, 32.5], [1.47, 3.43, 31.96], [-5.78, 2.85, 31.73], [2.91, 7.7, 31.59], [-1.3, 2.87, 31.38], [-1.26, 5.99, 31.23], [-3.94, 6.53, 30.99], [1.45, 5.77, 30.46], [0.73, 8.31, 30.16], [-2.17, 8.27, 30.01], [-4.29, 2.59, 29.81], [0.54, 3.29, 29.83], [-2.44, 6.39, 29.8], [2.33, 7.32, 29.83], [-2.74, 4.53, 29.56], [-11.46, 10.26, 29.49], [-0.68, 1.2, 29.18], [-0.93, 6.3, 28.67], [-3.61, 6.8, 28.37], [-13.11, 8.04, 28.45], [1.78, 7.01, 28.05], [-3.0, 2.48, 27.65], [-0.46, 3.53, 27.67], [-1.64, 8.54, 26.84], [-5.51, 3.49, 26.6], [-2.4, 4.99, 26.69], [-0.33, 6.48, 26.37], [-14.67, 4.01, 26.88], [-1.82, 3.2, 26.39], [-6.51, 2.06, 25.8], [-1.13, 1.47, 26.06], [-13.49, 6.38, 26.27], [1.68, 5.16, 26.01], [-3.24, 3.25, 25.09], [-0.54, 3.84, 25.08], [0.24, 8.03, 24.95], [-7.2, 5.51, 45.21], [-11.28, 4.08, 44.8], [-13.9, 4.8, 44.38], [-8.46, 3.63, 43.74], [-9.26, 6.26, 43.6], [-12.04, 6.35, 43.47], [-10.51, 8.2, 42.87], [-5.16, 8.84, 43.17], [-12.36, 4.46, 43.32], [-7.62, 5.3, 43.4], [-8.93, 10.33, 43.11], [-5.96, 4.39, 43.09], [-6.75, 6.96, 42.98], [-10.89, 4.29, 42.12], [-13.48, 4.89, 41.81], [-7.48, 2.22, 41.61], [-8.0, 5.11, 41.54], [-8.75, 8.02, 41.26], [-6.39, 9.33, 41.08], [-11.25, 6.65, 40.52], [-11.38, 9.28, 40.24], [-8.61, 10.47, 40.13], [-9.79, 4.8, 39.97], [-14.42, 4.01, 39.74], [-7.74, 8.79, 39.85], [-12.57, 7.85, 39.85], [-6.85, 7.14, 39.6], [-4.13, 8.35, 39.48], [-8.11, 3.28, 39.21], [-9.13, 8.25, 38.66], [-6.74, 9.6, 38.44], [-11.54, 4.81, 38.3], [-11.9, 7.69, 38.08], [-6.08, 5.03, 37.94], [-8.75, 5.56, 37.7], [-9.07, 10.57, 37.08], [-13.72, 5.39, 36.85], [-6.94, 7.3, 36.73], [-5.34, 9.29, 36.5], [-10.17, 8.34, 36.5], [-7.26, 5.44, 36.51], [-12.09, 4.48, 36.5], [-7.58, 3.58, 36.28], [-10.45, 3.57, 36.15], [-11.25, 6.09, 35.92], [-5.78, 5.32, 35.32], [-8.45, 5.85, 35.07], [-8.43, 8.98, 34.92], [-12.63, 4.15, 34.7], [-3.93, 9.0, 34.56], [-11.19, 8.42, 34.33], [-6.43, 7.61, 33.8], [-6.56, 10.25, 33.5], [-7.66, 3.75, 33.4], [-14.49, 4.0, 33.15], [-9.69, 4.96, 33.16], [-12.57, 7.85, 33.15], [-7.75, 8.82, 33.15], [-11.7, 6.18, 32.89], [-8.96, 7.39, 32.8], [-9.08, 10.02, 32.5], [-4.31, 9.21, 31.96], [-11.56, 8.63, 31.73], [-6.72, 5.77, 31.59], [-7.08, 8.65, 31.38], [-10.89, 4.06, 31.23], [-13.57, 4.6, 30.99], [-8.01, 3.77, 30.24], [-8.89, 6.28, 30.16], [-11.73, 6.38, 30.15], [-9.96, 8.37, 29.9], [-4.68, 8.99, 29.62], [-12.06, 4.54, 29.83], [-7.23, 5.43, 29.78], [-8.71, 10.44, 29.52], [-5.6, 4.53, 29.41], [-6.39, 7.05, 29.31], [-10.68, 4.47, 28.55], [-13.3, 5.09, 28.47], [-7.7, 2.09, 27.27], [-7.77, 5.19, 27.96], [-8.56, 7.94, 27.74], [-6.57, 9.63, 28.44], [-11.03, 6.76, 27.34], [-11.28, 9.37, 26.96], [-8.72, 10.36, 26.71], [-9.43, 5.35, 25.98], [-4.92, 5.75, 25.76], [-7.34, 9.05, 26.82], [-12.42, 7.87, 26.7], [-5.99, 7.72, 26.74], [-3.77, 8.21, 25.14], [-7.72, 3.52, 25.12], [-7.95, 8.18, 25.18], [-10.16, 2.61, 25.89], [-11.58, 7.73, 24.97]], "largest_force_eV_per_A": 0.043}, "notes_on_the_results": {"warnings": ["AgSbF₆'s bare levels, and so the dipole, are those of its partly filled plane, and may be far from a real surface's. So may the line-up, where the crystals hardly bond.", "The joined cell has rearranged, moving an atom of F in AgSbF₆ by 3.0 Å, and another search could end elsewhere.", "The crystals have begun to react or mix, and the values include that. These atoms have lost at least half of their shortest bonds to their own crystal, and are bonded to the other: 1 F of AgSbF₆ (from Sb to Mg).", "AgSbF₆ relaxed to a volume 6% under that of the measured structure from which it started."]}, "run_times": ["structure search with the learned potential PET-MAD and D3 (318 atoms): 1,286 s on 16 vCPUs (Intel Xeon).", "r²SCAN+rVV10 potentials and edges of a bulk crystal in our DFT code, 2 runs (2 to 32 atoms): 5 to 9 s each on 16 vCPUs (AMD EPYC).", "HSE06 band edges of a bulk crystal in our DFT code (2 atoms): 6 s on 16 vCPUs (AMD EPYC).", "HSE06 band edges of a bulk crystal in our DFT code (32 atoms): 10 s on 60 vCPUs (AMD EPYC).", "r²SCAN+rVV10 relaxation of a slab in our DFT code, 3 runs (126 to 318 atoms): 244 to 3,260 s each on 16 vCPUs (Intel Xeon).", "r²SCAN+rVV10 single point of a slab in our DFT code (318 atoms): 566 s on 60 vCPUs (Intel Xeon).", "r²SCAN+rVV10 single point of a slab in our DFT code, 2 runs (126 to 192 atoms): 180 to 497 s each on 16 vCPUs (Intel Xeon)."]}